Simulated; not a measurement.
{"formula": "(H3O)2ZrF6", "space_group": "C2/c", "property": "dielectric response", "method": {"name": "r²SCAN perturbation theory for the field, and r²SCAN+rVV10 finite displacements for the vibrations, at 0 K", "program": "dft", "known_error": "In our tests against measurements, in r²SCAN, electronic permittivities under 5, in transition metals' compounds, were typically 10% off (4 crystals), and static ones under 20 were 4% off (85, mostly measured at room temperature), but no tested crystal was molecular or hydrogen-bonded."}, "notes": ["Any group that turns in the real crystal, and would add to the static permittivity, is held here in one orientation.", "The indices and the reflectance, at normal incidence, hold well below the gap and above the vibrations, and the polarisability is by Clausius and Mossotti's relation. A single permittivity is a mean over directions, and the single index and the reflectance follow from the mean electronic permittivity. The principal indices are listed lowest first, and the birefringence is their spread.", "Tensors have x along a and y in the plane of a and b, and a Born tensor is that of the atom at its site's listed position, with a row for each direction of the field. An element's sites are numbered in the structure's order.", "The listed frequencies are harmonic, at Γ and transverse, with each degenerate set given once. Stability away from Γ wasn't calculated.", "The remaining notes are on the crystal's structure and ground state.", "The gap in r²SCAN+rVV10 is typically 20 to 30% too narrow, by our tests."], "caution": "Some of these results are doubtful; see the notes after them.", "values": {"static_permittivity": 7.63, "electronic_permittivity": 2.25, "ionic_permittivity": 5.38, "refractive_index": 1.5, "principal_refractive_indices": [1.473, 1.502, 1.524], "birefringence": 0.051, "reflectance_below_the_gap": 0.04, "electronic_polarisability_Å3_per_formula_unit": 9.48, "static_permittivity_tensor": [[7.63, 0, 0.86], [0, 6.48, 0], [0.86, 0, 8.78]], "electronic_permittivity_tensor": [[2.23, 0, 0.07], [0, 2.26, 0], [0.07, 0, 2.26]], "born_charges_e": [{"site": "Zr", "mean": 4.54, "tensor": [[4.54, 0, -0.18], [0, 4.11, 0], [-0.16, 0, 4.95]]}, {"site": "O", "mean": -1.06, "tensor": [[-0.99, -0.28, -0.35], [-0.09, -1.26, 0.18], [-0.35, 0.04, -0.94]]}, {"site": "H1", "mean": 0.79, "tensor": [[1.28, -0.02, 0.57], [0.07, 0.34, 0.05], [0.6, -0.01, 0.75]]}, {"site": "H2", "mean": 0.76, "tensor": [[0.36, -0.05, -0.01], [-0.08, 1.04, -0.7], [0.02, -0.53, 0.89]]}, {"site": "H3", "mean": 0.84, "tensor": [[0.6, 0.62, 0.22], [0.37, 1.4, 0.41], [0.13, 0.44, 0.5]]}, {"site": "F1", "mean": -1.16, "tensor": [[-0.73, -0.1, 0.42], [-0.09, -0.96, 0.22], [0.42, 0.27, -1.78]]}, {"site": "F2", "mean": -1.26, "tensor": [[-1.27, -0.35, -0.33], [-0.37, -1.46, 0.17], [-0.34, 0.14, -1.04]]}, {"site": "F3", "mean": -1.18, "tensor": [[-1.52, -0.53, -0.43], [-0.46, -1.16, -0.32], [-0.4, -0.31, -0.86]]}], "infrared_active_frequencies_cm-1": [74, 93, 120, 130, 133, 180, 194, 211, 231, 276, 277, 296, 302, 312, 318, 336, 337, 366, 383, 389, 411, 446, 464, 562, 669, 671, 703, 779, 803, 841, 1090, 1156, 1658, 1662, 1691, 1693, 2756, 2784, 2817, 3013, 3069, 3082], "permittivity_that_each_adds": [0.01, 0.39, 0.32, 0.01, 0.42, 0.06, 0.01, 0.0, 0.39, 0.13, 0.99, 0.08, 0.08, 0.25, 0.55, 0.24, 0.07, 0.04, 0.38, 0.01, 0.08, 0.33, 0.09, 0.01, 0.02, 0.0, 0.02, 0.02, 0.02, 0.02, 0.08, 0.0, 0.0, 0.0, 0.0, 0.0, 0.1, 0.04, 0.08, 0.01, 0.01, 0.01], "other_optical_frequencies_cm-1": [89, 108, 116, 128, 131, 159, 164, 180, 183, 201, 243, 246, 266, 277, 294, 306, 306, 334, 366, 383, 394, 405, 420, 456, 473, 485, 529, 681, 702, 763, 794, 803, 805, 1089, 1174, 1650, 1653, 1686, 1692, 2750, 2810, 2827, 3005, 3025, 3111], "highest_polar_longitudinal_frequency_cm-1": 3122}, "structure": {"cell": {"a": 6.892, "b": 12.484, "c": 6.662, "beta": 109.51}, "sites": [["Zr", "4e", 0, 0.0498, 0.25], ["O", "8f", 0.0688, 0.3227, 0.0011], ["H", "8f", 0.0846, 0.3184, 0.573], ["H", "8f", 0.1164, 0.2693, 0.1207], ["H", "8f", 0.1147, 0.3979, 0.0547], ["F", "8f", 0.0078, 0.0916, 0.5563], ["F", "8f", 0.1883, 0.1906, 0.3042], ["F", "8f", 0.2018, 0.5009, 0.1401]], "relaxed_in": "r²SCAN+rVV10", "starting_structure": "a calculated one from the Materials Project"}, "ground_state": {"method": "r²SCAN+rVV10", "program": "dft", "energy_above_hull_meV_per_atom": 0, "magnetic_order": "none"}, "notes_on_the_results": {"notes": ["Of the 5.38 that the ions add to the mean permittivity, 0.99 comes from the vibration at 277 cm⁻¹ (kinetic energy 71% F and 17% O) and 0.55 from that at 318 cm⁻¹ (72% F and 23% O). The lowest vibration that adds 0.1 or more is at 93 cm⁻¹ (56% F, 26% O and 14% Zr), and adds 0.39. The polar vibrations' mean frequency, weighted by what each adds and taken over inverse squares, is 201 cm⁻¹.", "The lowest optical vibration's kinetic energy is 96% F, and the highest one's 98% H.", "A proton lies in a short hydrogen bond, which harmonic vibrations describe poorly.", "The structure's symmetry forbids piezoelectricity."]}, "run_times": {"this_property": ["r²SCAN+rVV10 finite-difference Γ-point phonons with their ground state (30 atoms, 36 k-points): 2.5 min on 16 vCPUs (AMD EPYC).", "r²SCAN DFPT permittivity and Born charges with their ground state (30 atoms, 36 k-points, further k-points of its own for the field's response): 14 s on 16 vCPUs (AMD EPYC).", "Together these used 44 vCPU-minutes."]}}